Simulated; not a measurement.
{"material": "amorphous SiO₂/largely crystalline HfO₂ with an oxide layer of 75% Rb and 25% Ga", "family": "dipole layers between amorphous silica and largely crystalline hafnia", "design": {"dopant": "Ga", "codopant": "Rb", "share": 75}, "added_cations_1e14_per_cm2": {"Ga": 1.81, "Rb": 5.44}, "method": "Learned potentials made this structure. NEP89 quenched the two films, and PET-MAD relaxed them, and then, with every mass set to 25 u, melted the middle of the stack at 5000 K, held it at 3200 K for 4.5 ps, cooled it to 1400 K in 9 ps and then to 100 K, and relaxed it. r²SCAN at 500 eV (PAW, Γ point, dipole correction) then relaxed it for up to 12 steps, towards 0.12 eV/Å. Atoms tagged 0 stayed where the potentials put them, and those tagged 2 moved as one body. The undoped stacks' and crystalline oxides' values were calculated beforehand in the DFT code, with the same PAW files. A threshold shift is the vacuum step of a blank, which is the same stack with a layer of HfO₂, less this stack's.", "check_against_measurements": "This method missed its check: for six elements, differences between mean shifts were 0.32 V off, where 0.25 was allowed and predicting no change gives 0.44. That supports a large change's direction, and not its size. The other quantities are unchecked. No measured shift was compared for Ga. No measured shift was compared for Rb.", "limits": "There is no silicon channel, gate metal or fixed charge, and the layer was put at the interface by hand. The potentials have no explicit long-range electrostatics. PET-MAD's energies favour large dipoles more than r²SCAN's do, so it probably exaggerates differences between layers. The slab's free faces can set its gap. The melt's height is fixed by an assumed volume for each oxide, which the added thickness mostly repeats.", "note": "This is one small glass. Its step scatters from glass to glass by 0.6 to 1.2 V, depending on the layer, so only the mean of many is a prediction. A state's shares are as the DFT code divides it among the atoms, and another division would give other shares.", "zero_of_the_shifts": "The blank only adds HfO₂ to HfO₂, which should shift nothing, yet its vacuum step lies 0.26 ± 0.05 V from that of the stack with no layer, for an unknown cause. So the zero of these shifts is unsure by about that much, and those from the blank were mostly more negative than the measured ones.", "threshold_shift_of_all_cells_V": {"mean": -1.394, "standard_error": 0.114, "cells": 125, "mean_from_the_stack_with_no_layer": -1.127}, "r2SCAN": {"vacuum_step_hafnia_less_silica_eV": -0.175, "slab_gap_eV": 3.639, "highest_filled_state_shares": {"O": 0.91, "Si": 0.0, "Hf": 0.05, "Rb": 0.04, "Ga": 0.0}, "lowest_empty_state_shares": {"O": 0.6, "Si": 0.12, "Hf": 0.04, "Rb": 0.19, "Ga": 0.05}, "threshold_shift_V": -1.448, "largest_force_left_eV_per_angstrom": 0.06, "dopants": {"Ga": {"effective_coordination_number": 3.89, "oxygen_bond_angstrom": 1.848, "share_of_its_oxygens_on_Si": 0.0, "share_of_its_oxygens_on_Hf": 0.86}, "Rb": {"effective_coordination_number": 5.75, "oxygen_bond_angstrom": 2.922, "share_of_its_oxygens_on_Si": 0.5, "share_of_its_oxygens_on_Hf": 0.46}}, "Si_O_Si_bridges": 49, "oxygens_on_one_Si": 0, "O_O_bonds": 0}, "structure_from_the_learned_potentials": {"cell_angstrom": [10.5, 10.5, 29.0], "elements": "O Si O Si O O O Si Si Si Si O O O O O O O Si O O O O O O O O Si Si O O O Si Si Si Si O O O O O Si O Si Si O O Si O O O Si Si Si O O Si O O O O O O O O O O Si Si O O Si O O O O Hf O Hf O Hf O O O O O O O Hf O O O O Hf O Hf Hf Hf Hf Hf O O O O O O O O Hf Hf O O O O O O O O Hf Hf O O Hf O Hf O O Hf O Hf O Hf O O Hf O Hf O Hf Hf O Hf O O Rb O Rb Ga Rb O O O Rb Ga O Rb O Rb", "tags": "11100011011101111000110011011101001011001111000111100000000100000100000112211211111112122112122122112222121111211122211212222222211211212212112211111111111111", "positions_angstrom": [[8.06, 6.76, 11.657], [3.526, 2.31, 11.9], [6.556, 2.355, 9.995], [8.991, 2.382, 6.298], [5.299, 9.043, 7.197], [9.316, 6.219, 5.212], [2.519, 1.24, 12.661], [8.968, 0.842, 11.48], [4.609, 7.704, 7.78], [2.078, 4.874, 11.288], [6.467, 2.533, 11.616], [1.81, 0.184, 10.33], [9.418, 9.768, 7.559], [10.458, 1.374, 11.911], [7.144, 5.28, 9.698], [2.961, 6.268, 11.238], [4.39, 5.13, 9.42], [3.86, 3.095, 8.085], [1.38, 1.75, 6.657], [6.755, 5.609, 5.204], [2.996, 3.81, 12.217], [4.533, 7.675, 9.424], [10.026, 8.776, 5.211], [5.055, 3.831, 5.945], [8.644, 4.557, 11.825], [8.74, 1.003, 9.878], [8.08, 2.36, 7.652], [4.401, 6.367, 10.451], [9.638, 5.832, 11.419], [10.357, 7.239, 12.055], [10.437, 7.407, 7.409], [7.714, 1.607, 12.218], [5.292, 5.45, 5.878], [2.692, 6.386, 6.229], [2.737, 1.028, 9.323], [8.342, 5.941, 8.838], [5.61, 6.353, 11.498], [9.708, 5.804, 9.743], [0.071, 2.704, 6.57], [8.96, 0.892, 5.593], [1.992, 4.291, 9.756], [1.333, 0.462, 11.844], [0.605, 4.97, 11.877], [10.266, 8.711, 11.48], [9.948, 10.167, 6.061], [8.339, 5.241, 7.397], [8.464, 3.611, 5.379], [7.526, 1.559, 8.942], [8.981, 9.734, 11.83], [0.978, 9.469, 12.324], [6.315, 4.071, 12.036], [4.161, 2.634, 6.563], [5.199, 0.071, 7.712], [8.218, 5.172, 5.778], [0.951, 0.298, 6.058], [2.693, 2.35, 5.891], [10.4, 7.28, 5.779], [2.547, 5.174, 7.322], [3.906, 0.121, 8.69], [10.306, 8.726, 9.841], [8.208, 7.57, 8.678], [5.4, 6.366, 7.245], [3.919, 6.022, 5.194], [6.625, 0.3, 8.419], [1.715, 1.569, 8.22], [3.44, 2.083, 10.323], [4.995, 1.237, 6.586], [9.597, 8.398, 8.409], [3.162, 4.442, 8.65], [3.12, 7.67, 7.123], [1.366, 6.71, 5.377], [7.135, 5.416, 11.361], [6.386, 6.414, 16.207], [1.828, 9.723, 23.801], [1.829, 6.226, 23.805], [7.995, 0.97, 18.012], [4.026, 4.482, 19.605], [1.826, 2.723, 23.802], [6.651, 9.676, 18.315], [0.135, 2.759, 20.069], [4.177, 0.976, 19.738], [5.274, 4.381, 18.055], [2.89, 2.48, 19.334], [5.312, 6.206, 19.999], [2.54, 4.627, 18.097], [4.233, 4.476, 21.792], [0.043, 7.856, 18.152], [9.482, 4.481, 21.791], [2.978, 7.974, 23.377], [5.382, 9.698, 20.154], [0.14, 9.691, 20.098], [9.486, 7.973, 21.792], [2.823, 6.216, 20.051], [2.975, 0.974, 23.374], [6.754, 0.976, 21.988], [1.373, 6.222, 18.654], [0.392, 9.724, 22.272], [5.643, 6.225, 22.276], [4.015, 7.95, 19.656], [9.132, 7.964, 19.671], [9.479, 0.98, 21.789], [1.508, 4.476, 21.987], [9.519, 9.728, 23.74], [9.517, 2.728, 23.742], [0.096, 6.234, 20.198], [9.521, 6.225, 23.747], [8.1, 9.766, 19.855], [0.016, 4.632, 18.156], [1.307, 9.466, 18.326], [9.111, 4.518, 19.661], [6.758, 4.477, 21.986], [5.355, 0.982, 18.166], [8.09, 2.706, 19.819], [7.813, 4.507, 18.043], [4.229, 0.975, 21.792], [7.08, 6.225, 23.805], [4.27, 9.726, 23.749], [2.907, 9.893, 19.474], [6.664, 2.816, 18.257], [8.224, 0.976, 23.373], [2.576, 7.803, 18.082], [4.27, 6.223, 23.745], [8.229, 7.974, 23.376], [1.513, 7.975, 21.986], [2.975, 4.473, 23.376], [7.076, 2.727, 23.803], [6.76, 7.974, 21.988], [5.639, 2.726, 22.275], [7.079, 9.724, 23.802], [9.272, 0.983, 19.661], [6.754, 2.497, 16.197], [5.641, 9.724, 22.277], [8.073, 6.245, 19.874], [7.838, 7.996, 18.057], [0.39, 2.726, 22.273], [5.284, 8.088, 18.143], [8.227, 4.476, 23.375], [1.504, 0.975, 21.985], [1.246, 2.997, 18.259], [0.392, 6.226, 22.276], [5.355, 2.775, 20.133], [6.604, 6.246, 18.081], [4.235, 7.981, 21.794], [4.266, 2.725, 23.744], [4.211, 8.192, 15.677], [5.066, 1.934, 12.308], [3.99, 1.329, 15.758], [0.396, 0.895, 16.222], [5.409, 4.487, 14.8], [6.675, 9.931, 16.236], [1.314, 2.487, 16.305], [9.351, 0.823, 15.294], [6.515, 8.935, 10.905], [7.712, 0.939, 16.108], [0.26, 0.945, 18.179], [9.844, 3.444, 14.146], [1.601, 10.026, 16.408], [8.533, 7.971, 15.297]]}, "structure_after_r2SCAN": {"cell_angstrom": [10.5, 10.5, 29.0], "elements": "O Si O Si O O O Si Si Si Si O O O O O O O Si O O O O O O O O Si Si O O O Si Si Si Si O O O O O Si O Si Si O O Si O O O Si Si Si O O Si O O O O O O O O O O Si Si O O Si O O O O Hf O Hf O Hf O O O O O O O Hf O O O O Hf O Hf Hf Hf Hf Hf O O O O O O O O Hf Hf O O O O O O O O Hf Hf O O Hf O Hf O O Hf O Hf O Hf O O Hf O Hf O Hf Hf O Hf O O Rb O Rb Ga Rb O O O Rb Ga O Rb O Rb", "tags": "11100011011101111000110011011101001011001111000111100000000100000100000112211211111112122112122122112222121111211122211212222222211211212212112211111111111111", "positions_angstrom": [[8.04, 6.83, 11.579], [3.488, 2.333, 11.86], [6.522, 2.37, 9.962], [8.991, 2.382, 6.298], [5.299, 9.043, 7.197], [9.316, 6.219, 5.212], [2.511, 1.233, 12.597], [8.957, 0.882, 11.488], [4.609, 7.704, 7.78], [2.044, 4.896, 11.263], [6.44, 2.563, 11.584], [1.831, 0.141, 10.303], [9.418, 9.768, 7.559], [10.463, 1.418, 11.792], [7.135, 5.293, 9.692], [2.938, 6.291, 11.218], [4.383, 5.134, 9.424], [3.86, 3.095, 8.085], [1.38, 1.75, 6.657], [6.755, 5.609, 5.204], [2.97, 3.833, 12.173], [4.525, 7.682, 9.415], [10.026, 8.776, 5.211], [5.055, 3.831, 5.945], [8.607, 4.646, 11.887], [8.715, 1.015, 9.877], [8.08, 2.36, 7.652], [4.384, 6.379, 10.445], [9.627, 5.866, 11.415], [10.318, 7.278, 12.062], [10.437, 7.407, 7.409], [7.678, 1.639, 12.185], [5.292, 5.45, 5.878], [2.692, 6.386, 6.229], [2.732, 1.018, 9.316], [8.342, 5.941, 8.838], [5.587, 6.394, 11.496], [9.705, 5.792, 9.735], [0.071, 2.704, 6.57], [8.96, 0.892, 5.593], [1.975, 4.307, 9.734], [1.304, 0.484, 11.79], [0.585, 5.026, 11.849], [10.221, 8.745, 11.468], [9.948, 10.167, 6.061], [8.339, 5.241, 7.397], [8.464, 3.611, 5.379], [7.515, 1.567, 8.944], [8.942, 9.766, 11.806], [0.926, 9.507, 12.291], [6.281, 4.103, 11.968], [4.161, 2.634, 6.563], [5.199, 0.071, 7.712], [8.218, 5.172, 5.778], [0.951, 0.298, 6.058], [2.693, 2.35, 5.891], [10.4, 7.28, 5.779], [2.547, 5.174, 7.322], [3.906, 0.121, 8.69], [10.3, 8.728, 9.832], [8.208, 7.57, 8.678], [5.4, 6.366, 7.245], [3.919, 6.022, 5.194], [6.625, 0.3, 8.419], [1.715, 1.569, 8.22], [3.412, 2.104, 10.287], [4.995, 1.237, 6.586], [9.597, 8.398, 8.409], [3.162, 4.442, 8.65], [3.12, 7.67, 7.123], [1.366, 6.71, 5.377], [7.119, 5.463, 11.362], [6.669, 6.034, 15.457], [1.916, 9.478, 23.01], [1.917, 5.98, 23.014], [8.085, 0.708, 17.239], [4.124, 4.25, 18.834], [1.914, 2.477, 23.011], [6.75, 9.423, 17.569], [0.242, 2.531, 19.273], [4.256, 0.73, 18.963], [5.408, 4.159, 17.317], [3.009, 2.257, 18.556], [5.417, 5.974, 19.229], [2.669, 4.396, 17.293], [4.321, 4.23, 21.001], [0.139, 7.596, 17.334], [9.571, 4.236, 21.0], [3.067, 7.729, 22.586], [5.467, 9.436, 19.354], [0.244, 9.431, 19.282], [9.574, 7.728, 21.001], [2.924, 5.983, 19.256], [3.063, 0.728, 22.583], [6.842, 0.731, 21.197], [1.488, 5.983, 17.851], [0.481, 9.478, 21.481], [5.732, 5.98, 21.485], [4.117, 7.708, 18.848], [9.257, 7.721, 18.884], [9.568, 0.734, 20.998], [1.596, 4.23, 21.196], [9.607, 9.482, 22.949], [9.605, 2.482, 22.951], [0.204, 5.984, 19.397], [9.609, 5.98, 22.956], [8.196, 9.521, 19.094], [0.129, 4.384, 17.334], [1.395, 9.214, 17.488], [9.25, 4.247, 18.88], [6.846, 4.231, 21.195], [5.464, 0.73, 17.415], [8.198, 2.436, 19.069], [7.952, 4.204, 17.281], [4.317, 0.729, 21.001], [7.168, 5.979, 23.014], [4.358, 9.481, 22.958], [3.011, 9.674, 18.605], [6.757, 2.541, 17.549], [8.313, 0.73, 22.582], [2.684, 7.561, 17.274], [4.358, 5.977, 22.954], [8.317, 7.729, 22.585], [1.601, 7.729, 21.195], [3.064, 4.227, 22.585], [7.165, 2.482, 23.012], [6.848, 7.728, 21.197], [5.728, 2.481, 21.484], [7.167, 9.478, 23.011], [9.38, 0.724, 18.877], [6.806, 2.267, 15.476], [5.729, 9.479, 21.486], [8.194, 5.983, 19.059], [7.95, 7.769, 17.296], [0.478, 2.48, 21.482], [5.406, 7.802, 17.344], [8.315, 4.23, 22.584], [1.592, 0.729, 21.194], [1.374, 2.756, 17.478], [0.48, 5.981, 21.485], [5.457, 2.529, 19.35], [6.762, 5.982, 17.36], [4.323, 7.735, 21.004], [4.355, 2.479, 22.953], [4.628, 7.749, 14.794], [5.032, 1.967, 12.268], [4.11, 0.783, 15.059], [0.47, 0.711, 15.42], [4.97, 4.2, 14.596], [6.74, 9.678, 15.459], [1.451, 2.254, 15.55], [9.395, 0.681, 14.545], [6.504, 8.998, 10.885], [7.75, 0.704, 15.341], [0.353, 0.716, 17.39], [9.108, 3.851, 14.612], [1.605, 9.777, 15.578], [8.734, 7.812, 14.634]]}, "run_times": ["melt and quench of 2 cells with the learned potential PET-MAD, 64 runs (158 atoms): 2,617 to 5,335 s each on 4 vCPUs (AMD EPYC, Intel Xeon).", "r²SCAN relaxation, 125 runs (158 atoms): 124 to 1,173 s each on 16 vCPUs (AMD EPYC, Intel Xeon).", "HSE06 single point, 4 runs (158 atoms): 615 to 832 s each on 16 vCPUs (Intel Xeon)."]}